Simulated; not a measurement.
{"formula": "ZrPt3", "space_group": "P6_3/mmc", "property": "relaxed structure and formation energy", "method": {"name": "r²SCAN", "program": "our DFT code", "known_error": "On alloys and other crystals with few anions or none in our tests, it missed measured formation enthalpies by 0.05 eV per atom and volumes by 1.5% on average. Its competing phases and elements may have used one too. Put on one zero, their energies agreed within 0.13 meV per atom in nine of ten, but about one magnetic run in fifty ended in another state."}, "notes": ["A learned potential took the relaxation's first steps, and DFT finished it. No distortion of lower symmetry was looked for, except any that an order of spins or orbitals brings, so the crystal may be unstable against one.", "The values with spin–orbit coupling rest on a further run, with no atom moved. All the others leave it out. In our tests on six compounds, our DFT code and VASP differed by 0.01 eV per atom on average in the coupling's effect on the formation energy.", "The hull is built from a list of measured and predicted phases of these elements, in the same method. Most of those were relaxed by a learned potential and then loosely by DFT, which in a few left the potential's cell as it was.", "In our tests the cohesive energies of 22 transition metals missed by 0.4 eV per atom on average, and a compound carries its elements' errors in proportion.", "The states at the Fermi level are averaged over about 0.1 eV.", "A label such as Zr1 counts that element's sites, in the structure's order.", "The formation energy is relative to ω-Zr (lower in r²SCAN than its usual form) and fcc Pt.", "The relaxed crystal is itself among the listed phases, one from the Materials Project."], "caution": "Some of these results are doubtful; see the notes after them.", "values": {"formation_energy_eV_per_atom": -1.119, "energy_above_hull_meV_per_atom": 0, "cohesive_energy_eV_per_atom": 6.8, "band_gap_eV": 0.0, "states_at_fermi_level_per_eV_per_atom": 0.11, "unenhanced_sommerfeld_coefficient_mJ_per_K2_per_mol_of_atoms": 0.26, "density_g_per_cm3": 17.25, "volume_Å3_per_atom": 16.28, "magnetic_order": "none", "formation_energy_with_spin_orbit_eV_per_atom": -1.084, "band_gap_with_spin_orbit_eV": 0.0, "states_at_fermi_level_with_spin_orbit_per_eV_per_atom": 0.11, "dimensions_of_bonding": 3, "is_polar": false, "nearest_neighbours_Å": {"Pt–Pt": 2.78, "Zr–Pt": 2.84}, "neighbours": {"Zr1": "12 Pt (6 at 2.84 and 6 at 2.87 Å) [cuboctahedron]", "Zr2": "12 Pt (6 at 2.84 and 6 at 2.85 Å) [anticuboctahedron]", "Pt1": "8 Pt at 2.84 Å and 4 Zr (2 at 2.84 and 2 at 2.85 Å) [cuboctahedron]", "Pt2": "8 Pt (2 at 2.78, 4 at 2.84 and 2 at 2.90 Å) and 4 Zr (2 at 2.84 and 2 at 2.87 Å) [anticuboctahedron]"}, "lowest_mixture_of_other_formulas": [{"formula": "Zr8Pt21", "space_group": "P-1", "share_of_atoms": 0.659, "formation_energy_eV_per_atom": -1.023, "structure_is_by_analogy": true}, {"formula": "ZrPt4", "space_group": "P4/mmm", "share_of_atoms": 0.341, "formation_energy_eV_per_atom": -0.893, "structure_is_by_analogy": true}], "energy_above_that_mixture_meV_per_atom": -139}, "measured": ["Measured: formation enthalpy -552 kJ/mol (298 K).", "Measured: formation enthalpy -1.43 eV/atom (298 K).", "Measured on ZrPt3 (Pm-3m): volume 15.88 Å³/atom (diffraction)."], "structure": {"cell": {"a": 5.688, "c": 9.296}, "sites": [["Zr", "2a", 0, 0, 0], ["Zr", "2c", "1/3", "2/3", 0.25], ["Pt", "6g", 0.5, 0, 0], ["Pt", "6h", 0.8298, 0.6596, 0.25]], "relaxed_in": "r²SCAN", "before_relaxation": {"source": "a calculated one from the Materials Project", "space_group": "P6_3/mmc", "cell": {"a": 5.693, "c": 9.3}, "sites": [["Zr", "2a", 0, 0, 0], ["Zr", "2c", "1/3", "2/3", 0.25], ["Pt", "6g", 0.5, 0, 0], ["Pt", "6h", 0.8299, 0.6598, 0.25]]}}, "notes_on_the_results": {"notes": ["Another structure of this formula, one built by analogy with a form of TiPt₃, in space group P-3m1, lies 3 meV per atom above the crystal, which counts as a tie, and has nearly the same volume.", "No lower state came from starting with parallel spins.", "Its electrons could fill whole bands, but these overlap the next by at least 0.85 eV."]}, "run_times": {"relaxation_and_ground_state": ["The learned potential PET-MAD, first guess at the structure, which DFT may not use (16 atoms): 11 s on 4 vCPUs (AMD EPYC).", "Our DFT code, r²SCAN single point, 5 runs (16 atoms): from 13 s (48 k-points, spin-polarised) to 30 s (486 k-points) on 4 vCPUs (AMD EPYC), summing to 1.7 min.", "Our DFT code, r²SCAN relaxation (16 atoms, 196 k-points, 4 steps): 8 s on 16 vCPUs (AMD EPYC).", "Our DFT code, r²SCAN single point with band energies (16 atoms, 245 k-points, bands at 90 k-points): 14 s on 16 vCPUs (AMD EPYC).", "Our DFT code, r²SCAN single point with density of states (16 atoms, 100 k-points, 800-point k-mesh for the density of states): 9 s on 16 vCPUs (AMD EPYC).", "Our DFT code, r²SCAN+SOC single point with density of states (16 atoms, 100 k-points, 800-point k-mesh for the density of states): 39 s on 16 vCPUs (AMD EPYC).", "Together these used 26 vCPU-minutes."]}}